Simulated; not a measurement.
{"formula": "ScIr2Ga", "space_group": "P4/mmm", "property": "relaxed structure and formation energy", "method": {"name": "r²SCAN", "program": "our DFT code", "known_error": "On alloys and other crystals with few anions or none in our tests, it missed measured formation enthalpies by 0.05 eV per atom and volumes by 1.5% on average. Its competing phases and elements may have used one too. Put on one zero, their energies agreed within 0.13 meV per atom in nine of ten, but about one magnetic run in fifty ended in another state."}, "notes": ["A learned potential took the relaxation's first steps, and DFT finished it. No distortion of lower symmetry was looked for, except any that an order of spins or orbitals brings, so the crystal may be unstable against one.", "The values with spin–orbit coupling rest on a further run, with no atom moved. All the others leave it out. In our tests on six compounds, our DFT code and VASP differed by 0.01 eV per atom on average in the coupling's effect on the formation energy.", "The hull is built from a list of measured and predicted phases of these elements, in the same method. Most of those were relaxed by a learned potential and then loosely by DFT, which in a few left the potential's cell as it was.", "In our tests the cohesive energies of 22 transition metals missed by 0.4 eV per atom on average, and a compound carries its elements' errors in proportion.", "The states at the Fermi level are averaged over about 0.1 eV.", "The formation energy is relative to hcp Sc (ferromagnetic in r²SCAN, unlike the real metal; the moments lower that metal by about 40 meV per Sc atom), fcc Ir and α-Ga."], "values": {"formation_energy_eV_per_atom": -0.861, "energy_above_hull_meV_per_atom": 11, "cohesive_energy_eV_per_atom": 6.14, "band_gap_eV": 0.0, "states_at_fermi_level_per_eV_per_atom": 0.17, "unenhanced_sommerfeld_coefficient_mJ_per_K2_per_mol_of_atoms": 0.4, "density_g_per_cm3": 13.79, "volume_Å3_per_atom": 15.03, "magnetic_order": "none", "formation_energy_with_spin_orbit_eV_per_atom": -0.836, "band_gap_with_spin_orbit_eV": 0.0, "states_at_fermi_level_with_spin_orbit_per_eV_per_atom": 0.15, "dimensions_of_bonding": 3, "is_polar": false, "nearest_neighbours_Å": {"Ir–Ga": 2.7, "Sc–Ir": 2.7}, "neighbours": {"Sc": "8 Ir at 2.70 Å, 4 Ga at 2.99 Å and 2 Sc at 3.37 Å", "Ir": "4 Sc at 2.70 Å, 4 Ga at 2.70 Å and 4 Ir at 2.99 Å", "Ga": "8 Ir at 2.70 Å and 4 Sc at 2.99 Å"}, "shortest_distances_of_other_pairs_Å": {"Ga–Ga": 3.37}, "lowest_mixture_of_other_formulas": [{"formula": "Sc3Ir5Ga2", "space_group": "R-3m", "share_of_atoms": 0.5, "formation_energy_eV_per_atom": -0.912, "structure_is_from": "our own calculations"}, {"formula": "Sc2Ir5Ga3", "space_group": "R-3m", "share_of_atoms": 0.5, "formation_energy_eV_per_atom": -0.787, "structure_is_from": "our own calculations"}], "energy_above_that_mixture_meV_per_atom": -12}, "structure": {"cell": {"a": 4.223, "c": 3.37}, "sites": [["Sc", "1a", 0, 0, 0], ["Ir", "2e", 0, 0.5, 0.5], ["Ga", "1c", 0.5, 0.5, 0]], "relaxed_in": "r²SCAN", "before_relaxation": {"source": "a calculated one from the Alexandria database", "space_group": "P4/mmm", "cell": {"a": 4.26, "c": 3.394}, "sites": [["Sc", "1a", 0, 0, 0], ["Ir", "2e", 0, 0.5, 0.5], ["Ga", "1c", 0.5, 0.5, 0]]}}, "notes_on_the_results": {"notes": ["The crystal lies 11 meV per atom above another structure of this formula, one from the Materials Project in space group Fm-3m. That structure has a formation energy of −0.872 eV per atom and 15.0 Å³ per atom, and is listed with 4 atoms in its primitive cell. On its own mesh of k-points, that structure's gap is zero in r²SCAN.", "No lower state came from starting with parallel spins.", "Its electrons could fill whole bands, but these overlap the next by at least 1.10 eV."]}, "run_times": {"relaxation_and_ground_state": ["The learned potential PET-MAD, first guess at the structure, which DFT may not use (4 atoms): 12 s on 4 vCPUs (Intel Xeon).", "Our DFT code, r²SCAN single point, 4 runs (4 atoms): from 7 s (144 k-points, spin-polarised) to 10 s (504 k-points, spin-polarised, light settings) on 4 vCPUs (AMD EPYC), summing to 33 s.", "Our DFT code, r²SCAN relaxation (4 atoms, 576 k-points, 5 steps): 12 s on 4 vCPUs (AMD EPYC).", "Our DFT code, r²SCAN relaxation (4 atoms, 3,388 k-points, 6 steps): 15 s on 16 vCPUs (AMD EPYC).", "Our DFT code, r²SCAN single point with band energies (4 atoms, 700 k-points, bands at 326 k-points): 13 s on 4 vCPUs (AMD EPYC).", "Our DFT code, r²SCAN single point with density of states (4 atoms, 2,662 k-points): 16 s on 4 vCPUs (AMD EPYC).", "Our DFT code, r²SCAN+SOC single point with density of states (4 atoms, 2,662 k-points): 18 s on 16 vCPUs (AMD EPYC).", "Together these used 15 vCPU-minutes."]}}